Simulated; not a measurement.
{"formula": "CdInBr2F", "space_group": "P2_1/m", "property": "effective masses", "method": {"name": "r²SCAN+rVV10 without spin–orbit coupling or phonons, as the bare bands' conductivity masses, averaged over each edge's carriers at 300 K", "program": "The DFT code and BoltzTraP2 26.3.1", "known_error": "In our tests against HSE06 with spin–orbit coupling, r²SCAN's mean masses were 8% off for the electrons of 12 semiconductors and 13% off for the holes of nine, which were mostly too light."}, "notes": ["A carrier's mass is the harmonic mean over directions.", "The distance to the next band is the least at one k-point, among the states within 0.1 eV of the edge.", "Coordinates of k are in the reciprocal axes of the conventional cell.", "The remaining notes are on the crystal's structure and ground state.", "The gap of a halide in r²SCAN+rVV10 is typically 25 to 35% too narrow, by our tests."], "caution": "The crystal's structure or ground state is in some doubt; see the notes after the results.", "structure": {"cell": {"a": 8.205, "b": 3.949, "c": 9.015, "beta": 110.97}, "sites": [["Cd", "2e", 0.1429, 0.25, 0.1938], ["In", "2e", 0.3949, 0.25, 0.6395], ["Br", "2e", 0.7845, 0.25, -0.0081], ["Br", "2e", 0.9172, 0.25, 0.6271], ["F", "2e", 0.4196, 0.25, 0.3789]], "relaxed_in": "r²SCAN+rVV10", "starting_structure": "a calculated one from the Alexandria database"}, "values": {"electron_mass_mₑ": 0.46, "electron_masses_by_direction_mₑ": {"at 10° from [101]": 0.31, "along b": 0.35, "at 4° from [10−1]": 2.3}, "electron_mass_within_layers_mₑ": 0.33, "electron_density_of_states_mass_mₑ": 0.69, "effective_density_of_conduction_states_at_300_K_per_cm3": 1.4e+19, "conduction_bottom_at": "zone-boundary point k = (0.5, 0, 0)", "distance_to_the_next_conduction_band_eV": 0.65, "hole_mass_mₑ": 1.7, "hole_masses_by_direction_mₑ": {"along b": 1.3, "at 5° from the normal to the bc plane": 1.3, "at 5° from c": 4.2}, "hole_mass_within_layers_mₑ": 1.4, "hole_density_of_states_mass_mₑ": 2.8, "effective_density_of_valence_states_at_300_K_per_cm3": 1.2e+20, "valence_top_at": "near k = (0, 0.42, 0)", "distance_to_the_next_valence_band_eV": 0.0}, "ground_state": {"method": "r²SCAN+rVV10", "program": "dft", "energy_above_hull_meV_per_atom": 42, "magnetic_order": "none"}, "notes_on_the_results": {"notes": ["The remaining notes are on the crystal's structure and ground state.", "The crystal's relaxation moved far from the starting structure."]}, "run_times": {"this_property": ["r²SCAN+rVV10 single point with band energies, 6 runs (10 atoms, 36 k-points): from 5 s (bands at 194 k-points) to 15 s (bands at 257 k-points) on 16 vCPUs, summing to 66 s.", "r²SCAN+rVV10 single point with band energies (10 atoms, 36 k-points, bands at 1 k-point): 13 s on 4 vCPUs (Intel Xeon).", "BoltzTraP2, band interpolation and Boltzmann transport (10 atoms, 4 bands, 753 irreducible k-points): 29 s on 4 vCPUs (AMD EPYC).", "Together these used 20 vCPU-minutes."]}}